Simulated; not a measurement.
{"formula": "Zr0.938Ru0.062O2", "space_group": "P2_1/c", "property": "random alloy", "of": {"alloy": "Zr1-xRuxO2", "x": 0.062}, "method": {"name": "r²SCAN on a special quasirandom cell of 48 atoms, at 0 K and without the entropy of mixing; the gap is HSE06's without spin–orbit coupling, from that cell's highest filled level to its lowest empty one", "program": "The DFT code, and icet 4.0 for the arrangement", "known_error": "In our one test on a magnet of a 4d or 5d metal HSE06's gap was about 2 eV wider than the measured one, and in 44 magnetic insulators of 3d metals it missed by 0.7 eV on average."}, "notes": ["The gap is that of one small arrangement, whose outermost levels may lie on a few atoms, so it can differ in a larger cell.", "In our tests two codes' mixing energies differed by up to 1.3 meV per atom, which here would be 0.07 eV in the interaction parameter.", "Without a U, r²SCAN's gap in a compound with moments on an open d shell can be several times too narrow, or missing.", "HSE06 can hold up the moments of an open d shell, and open a false gap in a compound that is really a metal, or make a real gap far too wide.", "r²SCAN can choose the wrong magnetic order for an end member, or give one to a crystal that really has none.", "Spin–orbit coupling is left out, though it is strong on Ru, and can change or remove the moments, and with them the order and any gap.", "The cell holds a single Ru atom, so it shows an isolated impurity and no clusters.", "The distances are means over each shared site's 7 nearest atoms.", "The formation energy is relative to ω-Zr (lower in r²SCAN than its usual form), hcp Ru and O₂ molecules."], "values": {"band_gap_eV": 2.31, "mixing_energy_meV_per_atom": 26.3, "interaction_parameter_eV_per_shared_site": 1.348, "formation_energy_eV_per_atom": -3.554, "net_spin_moment_μB_per_atom": 0.04, "mean_sizes_of_spin_moments_in_atomic_spheres_μB": {"Ru": 1.11}, "density_g_per_cm3": 5.83, "volume_Å3_per_atom": 11.76, "volume_above_vegards_law_percent": 0.5, "mean_nearest_neighbour_distances_Å": {"Zr–O": 2.16, "Ru–O": 2.15}}, "structure": {"cell": {"a": 5.146, "b": 5.191, "c": 5.349, "beta": 98.96}, "sites": [[{"Zr": 0.938, "Ru": 0.062}, "4e", 0.2253, 0.0396, 0.2922], ["O", "4e", 0.0512, 0.7449, 0.5281], ["O", "4e", 0.4343, 0.1769, 0.6474]], "relaxed_in": "r²SCAN", "starting_structure": "one between the relaxed ZrO2 and RuO2, both begun in the structure of ZrO2, which is a measured one from the Crystallography Open Database"}, "ground_state": {"method": "r²SCAN", "program": "dft", "energy_above_hull_meV_per_atom": 29}, "notes_on_the_results": {"notes": ["RuO2 keeps this space group, but differs much from ZrO2 in its atoms' places or its cell's shape, and the mixing energy and Vegard's law are taken from that form.", "The cell's spins were started in the antiferromagnetic order that was found for RuO2. No other start was tried, so a lower state may exist, and a real alloy's spins may be disordered. The mixing energy is taken from each end member's own lowest state, which for ZrO2 has no moments.", "One atom has most of the cell's spin, so the net moment is an isolated impurity's, and tells of no order.", "The structure is the supercell's average, in ZrO2's symmetry, and the atoms lie up to 0.27 Å from its sites. A learned potential took the relaxation's first steps, and DFT finished it."]}, "run_times": {"this_property": ["r²SCAN single point, 4 runs (12 atoms): from 11 s (72 k-points, spin-polarised) to 20 s (280 k-points) on 4 vCPUs, summing to 59 s.", "r²SCAN relaxation (12 atoms, 72 k-points, 5 steps): 11 s on 4 vCPUs (Intel Xeon).", "r²SCAN single point with band energies (12 atoms, 72 k-points, bands at 148 k-points): 6 s on 16 vCPUs (Intel Xeon).", "r²SCAN single point with band energies, 2 runs (12 atoms, 72 k-points): 5 s (bands at 31 k-points) and 10 s (bands at 10 k-points) on 4 vCPUs (Intel Xeon).", "The learned potential PET-MAD, first guess at the structure, which DFT may not use (12 atoms): 11 s on 4 vCPUs (AMD EPYC).", "r²SCAN relaxation, 15 runs: from 5 s (12 atoms, 120 k-points, 2 steps) to 4.8 min (48 atoms, 80 k-points, spin-polarised, 7 steps) on 16 vCPUs (AMD EPYC), summing to 9.3 min.", "r²SCAN single point, 19 runs (12 atoms): from 8 s (160 k-points, light settings) to 29 s (160 k-points, spin-polarised, light settings) on 4 vCPUs (AMD EPYC), summing to 5.3 min.", "r²SCAN single point, 27 runs: from 7 s (24 atoms, 80 k-points, spin-polarised, light settings) to 4.4 min (48 atoms, 180 k-points, spin-polarised) on 16 vCPUs (AMD EPYC), summing to 10 min.", "r²SCAN single point with band energies, 5 runs (spin-polarised): from 27 s (12 atoms, 720 k-points, bands at 15 k-points) to 8.6 min (48 atoms, 180 k-points, bands at 181 k-points) on 16 vCPUs (AMD EPYC), summing to 15 min.", "The learned potential PET-OMat, relaxations of the shaken end members, with the choice of their supercell (48 atoms): 39 s on 4 vCPUs (AMD EPYC).", "icet and the learned potential PET-OMat, search for a special quasirandom structure, and its relaxation to start DFT from (48 atoms): 56 s on 4 vCPUs (AMD EPYC).", "HSE06 single point with band energies (48 atoms, 18 k-points, bands at 3 k-points, spin-polarised): 9.8 min on 32 vCPUs (AMD EPYC).", "Together these used 15 vCPU-hours.", "Its runs, timed or not, include those on its pure end members."]}}